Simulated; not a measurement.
{"material": "amorphous SiO₂/largely crystalline HfO₂ with an oxide layer of 75% Dy and 25% Zr", "family": "dipole layers between amorphous silica and largely crystalline hafnia", "design": {"dopant": "Dy", "codopant": "Zr", "share": 25}, "added_cations_1e14_per_cm2": {"Dy": 5.44, "Zr": 1.81}, "method": "Learned potentials made this structure. NEP89 quenched the two films, and PET-MAD relaxed them, and then, with every mass set to 25 u, melted the middle of the stack at 5000 K, held it at 3200 K for 4.5 ps, cooled it to 1400 K in 9 ps and then to 100 K, and relaxed it. r²SCAN in our DFT code at 500 eV (PAW, Γ point, dipole correction) then relaxed it for up to 12 steps, towards 0.12 eV/Å. Atoms tagged 0 stayed where the potentials put them, and those tagged 2 moved as one body. The undoped stacks' and crystalline oxides' values were calculated beforehand in our DFT code, with the same PAW files. A threshold shift is the vacuum step of a blank, which is the same stack with a layer of HfO₂, less this stack's. The learned potential is poor for open 4f shells, so it melted Y in place of Dy, and only the DFT relaxation tells the two apart. There Dy is trivalent, with its 4f electrons held in the core, so their levels are left out of the gap.", "check_against_measurements": "This method missed its check: for six elements, differences between mean shifts were 0.32 V off, where 0.25 was allowed and predicting no change gives 0.44. That supports a large change's direction, and not its size. The other quantities are unchecked. Measured with Dy alone, in other stacks: about −0.25 V from a 1 nm cap, of which an unknown share reached the interface (Van Elshocht et al., Journal of Vacuum Science and Technology B 27, 209, 2009). No measured shift was compared for Zr.", "limits": "There is no silicon channel, gate metal or fixed charge, and the layer was put at the interface by hand. The potentials have no explicit long-range electrostatics. PET-MAD's energies favour large dipoles more than r²SCAN's do, so it probably exaggerates differences between layers. The slab's free faces can set its gap. The melt's height is fixed by an assumed volume for each oxide, which the added thickness mostly repeats.", "note": "This is one small glass. Its step scatters from glass to glass by 0.6 to 1.2 V, depending on the layer, so only the mean of many is a prediction. A state's shares are as our DFT code divides it among the atoms, and another division would give other shares.", "caution": "Some of these results are doubtful; see the notes after them.", "zero_of_the_shifts": "The blank only adds HfO₂ to HfO₂, which should shift nothing, yet its vacuum step lies 0.26 ± 0.05 V from that of the stack with no layer, for an unknown cause. So the zero of these shifts is unsure by about that much, and those from the blank were mostly more negative than the measured ones.", "threshold_shift_of_all_cells_V": {"mean": -0.361, "standard_error": 0.074, "cells": 127, "mean_from_the_stack_with_no_layer": -0.1}, "r2SCAN": {"vacuum_step_hafnia_less_silica_eV": -1.595, "slab_gap_eV": 3.965, "highest_filled_state_shares": {"O": 0.96, "Si": 0.01, "Hf": 0.01, "Dy": 0.01, "Zr": 0.01}, "lowest_empty_state_shares": {"O": 0.39, "Si": 0.0, "Hf": 0.61, "Dy": 0.0, "Zr": 0.0}, "threshold_shift_V": -0.085, "largest_force_left_eV_per_angstrom": 0.09, "dopants": {"Dy": {"effective_coordination_number": 5.2, "oxygen_bond_angstrom": 2.249, "share_of_its_oxygens_on_Si": 0.55, "share_of_its_oxygens_on_Hf": 0.55}, "Zr": {"effective_coordination_number": 6.08, "oxygen_bond_angstrom": 2.145, "share_of_its_oxygens_on_Si": 0.07, "share_of_its_oxygens_on_Hf": 0.86}}, "Si_O_Si_bridges": 40, "oxygens_on_one_Si": 16, "O_O_bonds": 0}, "structure_from_the_learned_potentials": {"cell_angstrom": [10.5, 10.5, 30.0], "elements": "O O Si O O Si O Si Si O O O Si O O O O O O O O O O Si O O O O O Si Si O Si Si O O O O Si O O O O Si Si O Si Si Si O O Si Si O Si O O O Si O O O Si O Si O O Si O O O Si O O Hf O O O Hf O Hf O O O O O O Hf O O Hf O O O O O Hf O Hf O Hf O Hf O Hf Hf O Hf Hf Hf O Hf O O Hf O O Hf O Hf O Hf O O O O O O O O Hf Hf O Hf O O O O Hf O Hf O O O O Dy Zr Dy O O O O O O Dy Zr O O O Dy Dy O Dy O O", "tags": "101110010000011110111100011001100101111000100010100000101101001000011010121221211211122112111121122211222212222121212122112212211112111222211212111111111111111111111", "positions_angstrom": [[6.612, 7.172, 11.463], [4.267, 9.809, 9.097], [4.912, 0.928, 11.674], [2.773, 8.143, 20.251], [8.301, 3.593, 15.759], [1.011, 0.326, 7.049], [6.202, 9.382, 7.176], [6.613, 7.554, 15.858], [4.406, 6.244, 7.518], [1.91, 1.123, 5.948], [3.037, 5.492, 7.909], [6.726, 3.792, 5.489], [10.164, 8.204, 6.937], [1.093, 6.351, 10.29], [9.02, 5.576, 17.223], [3.94, 7.658, 12.944], [0.344, 4.087, 11.729], [7.624, 4.59, 7.907], [1.89, 9.382, 10.65], [9.078, 1.179, 16.774], [2.991, 3.339, 14.236], [3.568, 0.888, 10.742], [8.337, 10.475, 8.167], [10.288, 6.881, 9.478], [7.386, 8.302, 9.215], [1.91, 3.912, 9.643], [8.483, 9.271, 11.517], [5.408, 3.419, 7.77], [9.9, 5.67, 8.472], [2.527, 7.917, 13.908], [4.79, 8.924, 13.702], [10.489, 1.35, 7.755], [3.357, 1.663, 6.475], [1.536, 4.891, 10.86], [8.288, 2.269, 6.835], [3.101, 5.945, 19.16], [0.094, 1.295, 11.663], [6.54, 3.814, 10.238], [7.823, 8.002, 10.785], [9.252, 4.658, 5.985], [2.946, 2.609, 7.756], [0.332, 9.541, 6.324], [5.085, 10.06, 12.594], [2.288, 4.052, 8.084], [7.985, 3.82, 6.516], [8.599, 2.178, 9.471], [10.018, 2.665, 12.19], [4.647, 9.438, 7.556], [2.821, 10.248, 9.714], [0.233, 6.815, 6.302], [1.908, 10.267, 8.274], [6.268, 4.406, 8.76], [8.918, 1.454, 8.073], [4.84, 5.424, 6.152], [4.618, 3.177, 13.944], [10.433, 8.205, 8.551], [3.425, 9.15, 14.675], [6.334, 1.291, 10.881], [7.622, 9.087, 7.83], [9.173, 7.032, 10.615], [4.16, 0.255, 6.702], [5.475, 5.844, 8.727], [8.556, 5.236, 15.665], [4.175, 7.852, 7.308], [10.364, 5.351, 6.94], [8.543, 8.26, 6.777], [1.026, 4.237, 7.083], [7.464, 2.448, 10.64], [5.033, 2.513, 15.408], [4.233, 2.712, 5.558], [6.075, 8.391, 14.502], [5.255, 3.833, 6.174], [10.284, 2.781, 13.802], [6.692, 0.887, 24.451], [6.972, 2.629, 20.311], [6.695, 4.387, 24.461], [1.441, 0.885, 24.452], [8.537, 6.472, 19.499], [2.736, 9.628, 24.083], [0.273, 7.904, 20.867], [6.879, 6.02, 20.44], [9.462, 2.635, 22.692], [0.209, 0.849, 20.857], [8.61, 9.236, 19.22], [3.154, 3.01, 19.678], [9.134, 7.887, 24.504], [6.74, 6.134, 22.499], [4.254, 1.063, 19.158], [5.544, 4.324, 20.822], [6.737, 9.637, 22.494], [4.391, 4.407, 18.914], [0.345, 7.971, 16.783], [5.302, 4.539, 13.481], [5.992, 7.892, 20.679], [6.741, 2.644, 22.497], [2.696, 5.174, 11.935], [9.478, 4.544, 19.151], [1.489, 6.131, 22.499], [2.739, 2.631, 24.085], [6.693, 7.888, 24.453], [9.242, 7.674, 17.916], [5.539, 2.707, 18.619], [7.988, 9.634, 24.078], [4.209, 9.63, 22.692], [0.075, 0.885, 22.978], [7.989, 2.633, 24.082], [8.401, 2.829, 11.907], [7.989, 6.134, 24.085], [2.738, 6.129, 24.087], [0.074, 7.884, 22.979], [3.882, 7.881, 24.51], [6.84, 9.855, 20.144], [3.887, 4.379, 24.511], [1.304, 1.307, 15.803], [5.323, 7.881, 22.982], [3.512, 4.3, 17.121], [4.211, 6.132, 22.699], [1.571, 6.418, 20.408], [1.441, 7.881, 24.455], [0.078, 4.384, 22.982], [0.143, 2.684, 18.8], [1.382, 9.607, 20.363], [9.133, 0.882, 24.503], [9.46, 9.635, 22.686], [5.705, 5.958, 18.819], [3.881, 0.876, 24.505], [1.491, 2.641, 22.498], [1.125, 3.94, 16.096], [0.518, 4.414, 20.779], [5.004, 9.664, 19.058], [10.2, 2.522, 15.77], [5.328, 4.384, 22.986], [3.408, 1.017, 17.346], [1.384, 2.475, 20.372], [0.584, 10.136, 18.553], [4.214, 2.634, 22.698], [1.487, 9.632, 22.496], [9.137, 4.382, 24.505], [5.323, 0.882, 22.98], [0.476, 6.061, 18.759], [2.918, 2.641, 16.166], [1.444, 4.384, 24.46], [5.567, 1.018, 20.823], [9.461, 6.134, 22.695], [8.156, 4.304, 20.697], [0.113, 9.653, 11.787], [4.442, 7.743, 18.671], [4.974, 5.902, 11.949], [7.893, 8.226, 16.597], [2.883, 8.094, 17.494], [8.153, 2.996, 18.6], [9.778, 5.489, 14.658], [7.052, 0.604, 18.44], [8.149, 1.009, 20.623], [1.192, 4.78, 13.885], [9.258, 0.805, 18.835], [1.19, 8.537, 13.351], [2.687, 0.663, 20.296], [5.372, 7.566, 16.867], [1.718, 9.755, 16.691], [6.947, 2.152, 16.88], [7.17, 6.075, 15.374], [1.829, 6.207, 16.994], [2.279, 6.563, 14.765], [4.769, 2.106, 12.748]]}, "structure_after_r2SCAN": {"cell_angstrom": [10.5, 10.5, 30.0], "elements": "O O Si O O Si O Si Si O O O Si O O O O O O O O O O Si O O O O O Si Si O Si Si O O O O Si O O O O Si Si O Si Si Si O O Si Si O Si O O O Si O O O Si O Si O O Si O O O Si O O Hf O O O Hf O Hf O O O O O O Hf O O Hf O O O O O Hf O Hf O Hf O Hf O Hf Hf O Hf Hf Hf O Hf O O Hf O O Hf O Hf O Hf O O O O O O O O Hf Hf O Hf O O O O Hf O Hf O O O O Dy Zr Dy O O O O O O Dy Zr O O O Dy Dy O Dy O O", "tags": "101110010000011110111100011001100101111000100010100000101101001000011010121221211211122112111121122211222212222121212122112212211112111222211212111111111111111111111", "positions_angstrom": [[6.663, 7.397, 11.532], [4.267, 9.809, 9.097], [4.85, 1.248, 11.563], [2.667, 8.828, 20.074], [8.261, 4.198, 15.716], [1.011, 0.326, 7.049], [6.202, 9.382, 7.176], [6.688, 8.189, 15.792], [4.406, 6.244, 7.518], [1.91, 1.123, 5.948], [3.037, 5.492, 7.909], [6.726, 3.792, 5.489], [10.164, 8.204, 6.937], [1.149, 6.44, 10.211], [9.062, 6.207, 17.092], [3.956, 8.025, 12.938], [0.369, 4.308, 11.703], [7.624, 4.59, 7.907], [1.956, 9.571, 10.707], [8.965, 1.757, 16.719], [2.916, 3.763, 14.107], [3.586, 1.13, 10.536], [8.337, 10.475, 8.167], [10.288, 6.881, 9.478], [7.386, 8.302, 9.215], [1.95, 3.953, 9.659], [8.604, 9.397, 11.379], [5.408, 3.419, 7.77], [9.9, 5.67, 8.472], [2.547, 8.307, 13.891], [4.77, 9.334, 13.654], [10.489, 1.35, 7.755], [3.357, 1.663, 6.475], [1.6, 5.006, 10.821], [8.288, 2.269, 6.835], [2.998, 6.576, 19.031], [0.175, 1.555, 11.847], [6.59, 3.895, 10.236], [7.898, 8.093, 10.772], [9.252, 4.658, 5.985], [2.946, 2.609, 7.756], [0.332, 9.541, 6.324], [4.986, 10.438, 12.529], [2.288, 4.052, 8.084], [7.985, 3.82, 6.516], [8.599, 2.178, 9.471], [10.042, 2.938, 12.257], [4.647, 9.438, 7.556], [2.85, 10.362, 9.681], [0.233, 6.815, 6.302], [1.908, 10.267, 8.274], [6.268, 4.406, 8.76], [8.918, 1.454, 8.073], [4.84, 5.424, 6.152], [4.531, 3.55, 13.779], [10.433, 8.205, 8.551], [3.417, 9.565, 14.627], [6.347, 1.451, 10.886], [7.622, 9.087, 7.83], [9.169, 7.022, 10.613], [4.16, 0.255, 6.702], [5.475, 5.844, 8.727], [8.533, 5.829, 15.564], [4.175, 7.852, 7.308], [10.364, 5.351, 6.94], [8.543, 8.26, 6.777], [1.026, 4.237, 7.083], [7.51, 2.558, 10.64], [4.957, 2.939, 15.26], [4.233, 2.712, 5.558], [6.115, 8.949, 14.422], [5.255, 3.833, 6.174], [10.213, 3.253, 13.849], [6.593, 1.593, 24.31], [6.891, 3.304, 20.189], [6.596, 5.092, 24.32], [1.342, 1.591, 24.311], [8.427, 7.135, 19.319], [2.637, 10.333, 23.942], [0.176, 8.598, 20.734], [6.788, 6.697, 20.297], [9.363, 3.341, 22.551], [0.094, 1.546, 20.681], [8.494, 9.891, 19.108], [3.076, 3.682, 19.561], [9.034, 8.593, 24.363], [6.641, 6.839, 22.359], [4.169, 1.739, 19.048], [5.451, 5.013, 20.688], [6.638, 10.342, 22.353], [4.317, 5.062, 18.777], [0.372, 8.542, 16.611], [5.285, 4.885, 13.355], [5.9, 8.561, 20.558], [6.642, 3.349, 22.357], [2.735, 5.411, 11.875], [9.382, 5.219, 19.021], [1.39, 6.837, 22.359], [2.64, 3.336, 23.945], [6.594, 8.594, 24.312], [9.301, 8.342, 17.823], [5.472, 3.371, 18.49], [7.889, 10.339, 23.937], [4.11, 10.335, 22.551], [-0.024, 1.59, 22.837], [7.89, 3.339, 23.941], [8.442, 3.0, 11.885], [7.89, 6.84, 23.944], [2.638, 6.834, 23.946], [-0.025, 8.59, 22.838], [3.783, 8.587, 24.369], [6.732, 10.521, 20.039], [3.788, 5.085, 24.371], [1.244, 1.887, 15.786], [5.224, 8.587, 22.841], [3.505, 4.897, 16.972], [4.112, 6.837, 22.558], [1.491, 7.112, 20.279], [1.342, 8.586, 24.314], [-0.021, 5.09, 22.841], [0.113, 3.365, 18.579], [1.289, 10.287, 20.23], [9.034, 1.587, 24.362], [9.361, 10.341, 22.546], [5.614, 6.616, 18.683], [3.782, 1.582, 24.364], [1.392, 3.346, 22.358], [1.111, 4.534, 15.998], [0.413, 5.095, 20.624], [4.887, 10.336, 19.0], [10.158, 3.1, 15.827], [5.229, 5.089, 22.845], [3.364, 1.597, 17.241], [1.29, 3.164, 20.208], [0.467, 10.673, 18.405], [4.115, 3.339, 22.558], [1.388, 10.338, 22.355], [9.038, 5.088, 24.365], [5.224, 1.587, 22.839], [0.379, 6.797, 18.657], [2.878, 3.21, 16.061], [1.345, 5.089, 24.319], [5.466, 1.721, 20.705], [9.362, 6.84, 22.555], [8.064, 4.997, 20.569], [0.149, 9.927, 11.782], [4.399, 8.411, 18.54], [4.925, 6.263, 11.866], [8.036, 8.838, 16.409], [2.896, 8.648, 17.305], [8.096, 3.634, 18.505], [9.713, 6.046, 14.503], [6.943, 1.265, 18.36], [8.043, 1.671, 20.533], [1.112, 5.246, 13.801], [9.15, 1.417, 18.755], [1.187, 8.896, 13.37], [2.561, 1.355, 20.138], [5.518, 8.373, 16.864], [1.688, 10.308, 16.56], [6.867, 2.766, 16.762], [7.128, 6.663, 15.352], [1.78, 6.748, 16.898], [2.307, 6.941, 14.706], [4.624, 2.493, 12.554]]}, "notes_on_the_results": {"known_limit": "Where our DFT code holds a lanthanide's 4f shell in the core, it uses pslibrary's PAW files with an added f projector. That projector was set by agreement with VASP, so a repeat in VASP isn't wholly independent. "}, "run_times": ["melt and quench of 2 cells with the learned potential PET-MAD, 64 runs (165 atoms): 3,005 to 5,240 s each on 4 vCPUs (AMD EPYC).", "r²SCAN relaxation in our DFT code, 128 runs (165 atoms): 149 to 958 s each on 16 vCPUs (AMD EPYC, Intel Xeon).", "HSE06 single point in our DFT code, 4 runs (165 atoms): 611 to 1,019 s each on 16 vCPUs (AMD EPYC, Intel Xeon)."]}